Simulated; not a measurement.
{"formula": "YSc2N3", "space_group": "P-3m1", "property": "point defect", "of": {"defect": "Y on Sc's site"}, "method": {"name": "HSE06 supercell at one k-point, with the atoms held where r²SCAN left them after a search in PBEsol, and corrected for its size", "program": "VASP 6.6.1, with our DFT code for the band gap and the permittivities, and pydefect 0.10.1 for the correction"}, "notes": ["VASP then ran HSE06 on one of the defect's structures and on the perfect cell, with the atoms held. Those are the states that were stable in r²SCAN or might become so, and the hybrid hasn't tested any other charge. The valence-band top is the perfect cell's highest level, moved by r²SCAN's step from its k-point to the true top, and the gap of 0.9 eV is HSE06's by our DFT code.", "An electron that might trap itself beside it wasn't sought. Only the nearest neighbours are listed, so longer bonds may be left out."], "caution": "The crystal's structure or ground state is in some doubt; see the notes after the results.", "structure": {"cell": {"a": 3.278, "c": 8.029}, "sites": [["Y", "1a", 0, 0, 0], ["Sc", "2d", "1/3", "2/3", 0.3404], ["N", "1b", 0, 0, 0.5], ["N", "2d", "1/3", "2/3", 0.8198]], "relaxed_in": "r²SCAN", "starting_structure": "a calculated one from the Open Quantum Materials Database"}, "values": {"host_band_gap_eV": 0.91, "stable_charges": [0], "transition_levels": []}, "ground_state": {"method": "r²SCAN", "program": "our DFT code", "energy_above_hull_meV_per_atom": 54, "magnetic_order": "none"}, "notes_on_the_results": {"notes": ["Charges from +2 to −2 were calculated, in a supercell of 54 atoms whose images lie 9.8 Å apart. There, at one mean-value k-point, away from Γ, VASP relaxed 14 defect structures with PBEsol, and then, with r²SCAN, the best at each charge that the defect held. A relaxation stops, often at its first step in the second functional, once it is predicted to gain under 4 meV more in the first or 8 meV in the second, and that gain is counted. One that runs out of steps may have up to 50 meV left. The size correction (after Kumagai and Oba) uses a static permittivity of 59.", "The defect is neutral at every Fermi level, with no level found in the gap. No positive state was found to be stable in the gap. No negative state was found to be stable in the gap.", "Counting from the valence-band top, the study from r²SCAN's energies, in the same gap, has no level in the gap.", "At a charge of 0, it has 6 N at 2.35 Å, where Sc had 6 N at 2.29 Å.", "The remaining notes are on the crystal's structure and ground state.", "In r²SCAN, a gap as narrow as this crystal's is often half the real one, or less."], "on_the_method": {"known_error": "This sort of defect wasn't checked systematically, but donors' levels deeper than 0.1 eV were 0.3 eV from measured ones on average, and anion vacancies' 0.5 eV."}}, "run_times": {"this_property": ["Our DFT code, r²SCAN single point (6 atoms, 144 k-points): 7 s on 4 vCPUs (Intel Xeon Platinum 8488C).", "Our DFT code, HSE06 single point with band energies (6 atoms, 243 k-points, bands at 1 k-point): 19 s on 16 vCPUs (AMD EPYC).", "Our DFT code, r²SCAN single point with band energies (6 atoms, 243 k-points, bands at 4 k-points): 4 s on 4 vCPUs (Intel Xeon 6975P-C).", "Our DFT code, r²SCAN DFPT Γ-point phonons, permittivity and Born charges with their ground state (6 atoms, 400 k-points, 1,176-point k-mesh for the density and further k-points of its own for the field's response): 26 s on 16 vCPUs (AMD EPYC).", "pydefect, finite-size charge corrections, 11 runs: 2 to 4 s each on 4 vCPUs (Intel Xeon), summing to 25 s.", "Its runs, timed or not, include those on the perfect crystal, and the semilocal search for the defect's structures."]}}